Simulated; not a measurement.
{"formula": "Nb6Zn7", "space_group": "R-3m", "property": "relaxed structure and formation energy", "method": {"name": "r²SCAN", "program": "dft", "known_error": "On alloys and other crystals with few anions or none in our tests, it missed measured formation enthalpies by 0.05 eV per atom and volumes by 1.5% on average. Its competing phases and elements may have used one too. Put on one zero, their energies agreed within 0.13 meV per atom in nine of ten, but about one magnetic run in fifty ended in another state."}, "notes": ["A learned potential took the relaxation's first steps, and DFT finished it. No distortion of lower symmetry was looked for, except any that an order of spins or orbitals brings, so the crystal may be unstable against one.", "The hull is built from a list of measured and predicted phases of these elements, in the same method. Most of those were relaxed by a learned potential and then loosely by DFT, which in a few left the potential's cell as it was.", "In our tests the cohesive energies of 22 transition metals missed by 0.4 eV per atom on average, and a compound carries its elements' errors in proportion.", "The states at the Fermi level are averaged over about 0.1 eV.", "A label such as Nb1 counts that element's sites, in the structure's order.", "The formation energy is relative to bcc Nb and hcp Zn.", "Our list of phases has no other structure of this formula, so none was compared."], "values": {"formation_energy_eV_per_atom": -0.204, "energy_above_hull_meV_per_atom": 0, "cohesive_energy_eV_per_atom": 3.97, "band_gap_eV": 0.0, "states_at_fermi_level_per_eV_per_atom": 0.35, "unenhanced_sommerfeld_coefficient_mJ_per_K2_per_mol_of_atoms": 0.83, "density_g_per_cm3": 8.4, "volume_Å3_per_atom": 15.44, "magnetic_order": "none", "dimensions_of_bonding": 3, "is_polar": false, "nearest_neighbours_Å": {"Nb–Nb": 2.43, "Zn–Zn": 2.49, "Nb–Zn": 2.83}, "neighbours": {"Nb1": "6 Zn (3 at 2.86 and 3 at 2.92 Å) and 9 Nb (3 at 2.92, 3 at 3.14 and 3 at 3.18 Å)", "Nb2": "4 Nb (1 at 2.85 and 3 at 3.07 Å) and 12 Zn (3 at 2.91, 3 at 2.95 and 6 at 2.98 Å)", "Nb3": "8 Nb (1 at 2.43 and 7 at 2.85 to 3.18 Å) and 6 Zn at 2.83 Å", "Zn1": "6 Zn at 2.53 Å and 6 Nb at 2.95 Å [icosahedron]", "Zn2": "5 Zn (2 at 2.49, 1 at 2.53 and 2 at 2.56 Å) and 7 Nb at 2.83 to 2.98 Å [icosahedron]"}, "lowest_mixture_of_other_formulas": [{"formula": "NbZn2", "space_group": "P6_3/mmc", "share_of_atoms": 0.808, "formation_energy_eV_per_atom": -0.232, "structure_is_from": "the Materials Project"}, {"formula": "Nb", "share_of_atoms": 0.192}], "energy_above_that_mixture_meV_per_atom": -17}, "structure": {"cell": {"a": 5.049, "c": 27.27}, "sites": [["Nb", "6c", 0, 0, 0.1648], ["Nb", "6c", 0, 0, 0.3508], ["Nb", "6c", 0, 0, 0.4554], ["Zn", "3a", 0, 0, 0], ["Zn", "18h", 0.1641, 0.8359, 0.7419]], "relaxed_in": "r²SCAN", "before_relaxation": {"source": "a calculated one from the Materials Project", "space_group": "R-3m", "cell": {"a": 5.098, "c": 27.515}, "sites": [["Nb", "6c", 0, 0, 0.1645], ["Nb", "6c", 0, 0, 0.35], ["Nb", "6c", 0, 0, 0.4551], ["Zn", "3a", 0, 0, 0], ["Zn", "18h", 0.1641, 0.8359, 0.7425]]}}, "notes_on_the_results": {"notes": ["The relaxed crystal is itself among the listed phases, one from the Materials Project, and the Materials Project or the COD lists a sample in its space group.", "No lower state came from starting with parallel or opposed spins."]}, "run_times": {"relaxation_and_ground_state": ["r²SCAN single point, 11 runs (13 atoms): from 6 s (49 k-points, spin-polarised) to 1.7 min (196 k-points, spin-polarised, light settings) on 4 vCPUs, summing to 5.2 min.", "r²SCAN relaxation (13 atoms, 242 k-points, 5 steps): 22 s on 4 vCPUs (Intel Xeon Platinum 8488C).", "r²SCAN single point with band energies (13 atoms, 256 k-points, bands at 150 k-points): 26 s on 4 vCPUs (AMD EPYC 9R45).", "Together these used 24 vCPU-minutes."]}}